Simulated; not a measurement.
{"material": "amorphous SiO₂/largely crystalline HfO₂ with an oxide layer of Po, at 10.9×10¹⁴ cations/cm²", "family": "thinner and thicker dipole layers between amorphous silica and largely crystalline hafnia", "design": {"dopant": "Po", "codopant": null, "share": 50, "cations": 12}, "added_cations_1e14_per_cm2": {"Po": 10.88}, "method": "Learned potentials made this structure. NEP89 quenched the two films, and PET-MAD relaxed them, and then, with every mass set to 25 u, melted the middle of the stack at 5000 K, held it at 3200 K for 4.5 ps, cooled it to 1400 K in 9 ps and then to 100 K, and relaxed it. r²SCAN at 500 eV (PAW, Γ point, dipole correction) then relaxed it for up to 12 steps, towards 0.12 eV/Å. Atoms tagged 0 stayed where the potentials put them, and those tagged 2 moved as one body. The undoped stacks' and crystalline oxides' values were calculated beforehand in the DFT code, with the same PAW files. A threshold shift is the vacuum step of a blank, which is the same stack with a layer of HfO₂, less this stack's. The blank's layer has as many cations as this one. What HSE06 adds to the blank is taken from a blank with eight. No cell was tested for whether bonds still join the silica to the hafnia.", "check_against_measurements": "At this dose the method failed its check. With La, Al and Y, mean shifts from the blank were 0.37 V off, where predicting no shift gives 0.29, though the three came out in the measured order. From the stack with no layer, which wasn't the check's zero, they were 0.20 V off. The measured values were interpolated or scaled from other doses, and the other elements and quantities are unchecked at this one. No measured shift was compared for Po.", "limits": "There is no silicon channel, gate metal or fixed charge, and the layer was put at the interface by hand. The potentials have no explicit long-range electrostatics. PET-MAD's energies favour large dipoles more than r²SCAN's do, so it probably exaggerates differences between layers. The slab's free faces can set its gap. The melt's height is fixed by an assumed volume for each oxide, which the added thickness mostly repeats.", "note": "This is one small glass. Its step scatters from glass to glass by 0.6 to 1.2 V, depending on the layer, so only the mean of many is a prediction. A state's shares are as the DFT code divides it among the atoms, and another division would give other shares.", "zero_of_the_shifts": "The blank only adds HfO₂ to HfO₂, which should shift nothing, yet its vacuum step lies 0.41 ± 0.05 V from that of the stack with no layer, for an unknown cause. So the zero of these shifts is unsure by about that much, and those from the blank were mostly more negative than the measured ones.", "threshold_shift_of_all_cells_V": {"mean": -0.994, "standard_error": 0.062, "cells": 125, "mean_from_the_stack_with_no_layer": -0.578}, "r2SCAN": {"vacuum_step_hafnia_less_silica_eV": 1.248, "slab_gap_eV": 0.738, "highest_filled_state_shares": {"Si": 0.0, "O": 0.96, "Hf": 0.04, "Po": 0.0}, "lowest_empty_state_shares": {"Si": 0.04, "O": 0.41, "Hf": 0.0, "Po": 0.54}, "threshold_shift_V": -2.861, "largest_force_left_eV_per_angstrom": 0.476, "dopants": {"Po": {"effective_coordination_number": 3.78, "oxygen_bond_angstrom": 2.098, "share_of_its_oxygens_on_Si": 0.17, "share_of_its_oxygens_on_Hf": 0.57}}, "Si_O_Si_bridges": 42, "oxygens_on_one_Si": 12, "O_O_bonds": 0}, "structure_from_the_learned_potentials": {"cell_angstrom": [10.5, 10.5, 31.0], "elements": "Si O Si O O Si Si O Si O O O O Si O Si O O O O Si O Si O O Si Si Si O O O O Si O O Si O O O Si O O O Si O Si O O O O O O O Si Si O O O O O O O Si Si Si O Si O O Si O O Hf Hf Hf Hf Hf O O O Hf Hf O Hf Hf O O O O O O Hf O O O O O O Hf Hf O Hf O O O O O O Hf O O O Hf O Hf O Hf Hf O O O O O Hf O Hf O O O O O Hf Hf O Hf Hf O O O O O O O O O O Po O Po Po O O O Po Po O O Po O O Po O O O O Po Po O Po O O Po O O O O O Po O O", "tags": "111100101001000000000101111000010101001010100010101100110001111111110011222122222111221121121212111112121112121222121121221212121221122121112122111111111111111111111111111111111111", "positions_angstrom": [[7.28, 4.817, 8.984], [4.118, 5.088, 19.808], [5.493, 0.178, 15.487], [0.502, 7.584, 12.498], [0.617, 8.298, 5.644], [5.634, 7.336, 8.325], [6.002, 4.742, 11.558], [6.863, 6.361, 8.774], [10.456, 8.863, 11.675], [8.092, 10.269, 7.72], [0.619, 5.64, 5.78], [5.06, 8.049, 9.644], [3.835, 1.949, 5.154], [0.667, 4.243, 6.61], [4.625, 6.351, 7.499], [8.202, 0.136, 6.126], [4.425, 3.103, 7.395], [7.179, 9.641, 5.314], [0.771, 4.534, 8.208], [8.822, 2.155, 8.354], [4.677, 1.736, 8.234], [6.166, 4.161, 10.019], [8.435, 2.931, 6.988], [2.816, 9.279, 9.065], [8.95, 1.457, 18.02], [3.234, 6.067, 11.103], [4.232, 1.168, 11.182], [1.352, 7.004, 6.24], [7.817, 1.752, 6.003], [5.42, 7.312, 5.152], [9.778, 3.491, 6.288], [0.456, 8.923, 10.155], [3.579, 0.453, 5.797], [5.892, 3.784, 12.832], [2.006, 3.444, 6.177], [3.776, 8.787, 10.267], [9.753, 10.49, 5.646], [1.272, 7.04, 7.873], [8.467, 3.048, 11.798], [5.799, 8.831, 5.719], [2.918, 1.744, 12.086], [2.869, 7.014, 5.691], [2.116, 5.484, 12.155], [7.788, 0.97, 8.769], [6.238, 1.427, 8.558], [0.658, 9.84, 6.142], [8.707, 4.744, 9.784], [2.009, 0.063, 5.587], [0.454, 6.239, 10.248], [0.725, 9.852, 7.751], [7.923, 0.3, 10.238], [8.222, 0.445, 12.822], [3.978, 0.544, 7.375], [3.627, 3.347, 6.0], [0.637, 6.105, 11.855], [1.218, 0.891, 9.812], [5.976, 8.555, 7.312], [4.214, 4.76, 5.401], [7.401, 4.099, 7.511], [5.337, 6.135, 15.061], [8.209, 2.963, 14.682], [3.98, 1.796, 9.699], [8.669, 4.584, 11.421], [1.348, 5.841, 8.971], [7.751, 9.952, 11.646], [0.617, 10.204, 12.405], [1.327, 9.853, 9.196], [7.403, 5.562, 11.838], [4.566, 9.791, 5.236], [4.319, 6.324, 5.896], [3.007, 7.664, 11.13], [3.954, 10.073, 11.188], [6.803, 4.414, 24.316], [9.39, 2.661, 25.414], [4.14, 9.664, 25.407], [2.585, 0.643, 20.538], [9.392, 9.661, 25.412], [8.243, 0.915, 25.84], [5.394, 6.162, 23.831], [2.672, 6.163, 24.027], [1.556, 4.414, 24.318], [2.522, 4.19, 19.039], [6.505, 4.523, 17.309], [0.508, 2.599, 21.565], [9.389, 6.16, 25.414], [5.434, 4.417, 25.791], [6.767, 0.859, 22.205], [9.297, 1.399, 21.495], [0.184, 7.916, 25.78], [2.438, 2.78, 20.446], [3.348, 3.995, 14.967], [1.556, 7.914, 24.311], [5.252, 7.7, 17.537], [8.242, 4.414, 25.842], [0.546, 10.462, 17.624], [0.183, 4.41, 25.788], [0.351, 7.817, 18.184], [6.837, 2.434, 19.726], [0.348, 6.094, 21.504], [5.382, 5.95, 18.487], [3.037, 7.549, 19.279], [6.805, 7.909, 24.312], [1.125, 4.4, 22.257], [2.669, 2.666, 24.03], [7.911, 7.387, 18.028], [6.733, 8.091, 22.211], [6.251, 9.233, 15.232], [0.145, 2.656, 23.832], [7.658, 2.546, 21.606], [7.924, 6.16, 24.02], [7.012, 4.405, 22.198], [5.391, 2.672, 23.831], [6.807, 0.914, 24.312], [2.669, 9.665, 24.019], [5.192, 1.235, 18.91], [5.432, 0.916, 25.779], [2.105, 8.94, 18.256], [7.132, 2.081, 13.076], [8.243, 7.907, 25.84], [9.239, 3.738, 20.606], [7.919, 2.666, 24.026], [2.993, 7.918, 25.838], [9.038, 6.716, 21.163], [4.14, 2.666, 25.417], [7.114, 5.253, 19.566], [1.554, 0.914, 24.313], [3.381, 0.099, 18.608], [2.993, 0.912, 25.838], [3.539, 5.462, 17.37], [0.142, 9.665, 23.827], [5.434, 7.914, 25.783], [6.673, 8.957, 17.795], [5.749, 9.752, 21.558], [2.992, 4.417, 25.848], [4.142, 6.164, 25.416], [7.191, 6.261, 21.379], [5.392, 9.66, 23.824], [1.59, 7.554, 21.992], [5.659, 7.125, 20.202], [3.825, 9.187, 21.349], [0.149, 6.159, 23.834], [4.593, 1.004, 20.775], [0.183, 0.909, 25.786], [7.916, 9.661, 24.03], [1.566, 1.006, 22.219], [6.366, 9.927, 19.543], [2.165, 9.56, 14.623], [5.837, 0.343, 17.094], [0.953, 1.575, 11.684], [8.28, 3.786, 18.703], [0.837, 5.923, 15.141], [5.65, 1.454, 11.791], [4.726, 5.742, 11.566], [6.548, 4.354, 15.249], [5.937, 7.884, 13.662], [1.529, 3.412, 17.234], [2.502, 8.447, 16.285], [2.954, 2.394, 16.246], [6.365, 9.206, 12.003], [3.898, 0.132, 15.248], [10.036, 4.394, 15.449], [1.189, 5.391, 19.829], [9.979, 5.073, 12.286], [9.666, 5.148, 17.303], [8.872, 8.764, 11.638], [9.79, 0.501, 16.094], [9.84, 0.152, 19.467], [1.384, 1.05, 15.112], [3.579, 7.13, 21.144], [0.672, 1.588, 19.727], [6.059, 1.418, 14.681], [3.159, 6.016, 15.469], [1.26, 9.65, 19.978], [0.068, 9.254, 15.193], [2.834, 5.539, 9.607], [4.122, 2.742, 18.074], [8.534, 9.482, 16.857], [9.53, 7.474, 16.775], [3.999, 8.12, 13.712], [8.254, 5.549, 15.038]]}, "structure_after_r2SCAN": {"cell_angstrom": [10.5, 10.5, 31.0], "elements": "Si O Si O O Si Si O Si O O O O Si O Si O O O O Si O Si O O Si Si Si O O O O Si O O Si O O O Si O O O Si O Si O O O O O O O Si Si O O O O O O O Si Si Si O Si O O Si O O Hf Hf Hf Hf Hf O O O Hf Hf O Hf Hf O O O O O O Hf O O O O O O Hf Hf O Hf O O O O O O Hf O O O Hf O Hf O Hf Hf O O O O O Hf O Hf O O O O O Hf Hf O Hf Hf O O O O O O O O O O Po O Po Po O O O Po Po O O Po O O Po O O O O Po Po O Po O O Po O O O O O Po O O", "tags": "111100101001000000000101111000010101001010100010101100110001111111110011222122222111221121121212111112121112121222121121221212121221122121112122111111111111111111111111111111111111", "positions_angstrom": [[7.267, 4.813, 8.99], [3.855, 5.322, 19.842], [5.282, 0.34, 15.539], [0.448, 7.618, 12.486], [0.617, 8.298, 5.644], [5.634, 7.336, 8.325], [5.963, 4.782, 11.552], [6.863, 6.361, 8.774], [10.402, 8.909, 11.679], [8.092, 10.269, 7.72], [0.619, 5.64, 5.78], [5.032, 8.063, 9.622], [3.835, 1.949, 5.154], [0.667, 4.243, 6.61], [4.625, 6.351, 7.499], [8.202, 0.136, 6.126], [4.425, 3.103, 7.395], [7.179, 9.641, 5.314], [0.771, 4.534, 8.208], [8.822, 2.155, 8.354], [4.677, 1.736, 8.234], [6.137, 4.18, 10.017], [8.435, 2.931, 6.988], [2.785, 9.315, 9.071], [8.742, 1.771, 17.982], [3.198, 6.095, 11.099], [4.206, 1.193, 11.184], [1.352, 7.004, 6.24], [7.817, 1.752, 6.003], [5.42, 7.312, 5.152], [9.778, 3.491, 6.288], [0.413, 8.965, 10.162], [3.579, 0.453, 5.797], [5.82, 3.844, 12.828], [2.006, 3.444, 6.177], [3.756, 8.813, 10.257], [9.753, 10.49, 5.646], [1.272, 7.04, 7.873], [8.428, 3.075, 11.863], [5.799, 8.831, 5.719], [2.876, 1.777, 12.062], [2.869, 7.014, 5.691], [2.078, 5.529, 12.157], [7.788, 0.97, 8.769], [6.238, 1.427, 8.558], [0.658, 9.84, 6.142], [8.684, 4.726, 9.803], [2.009, 0.063, 5.587], [0.425, 6.253, 10.238], [0.725, 9.852, 7.751], [7.923, 0.337, 10.25], [8.095, 0.501, 12.865], [3.978, 0.544, 7.375], [3.627, 3.347, 6.0], [0.596, 6.139, 11.85], [1.176, 0.936, 9.82], [5.976, 8.555, 7.312], [4.214, 4.76, 5.401], [7.401, 4.099, 7.511], [5.175, 6.257, 15.013], [8.055, 3.075, 14.758], [3.966, 1.808, 9.689], [8.631, 4.597, 11.447], [1.328, 5.848, 8.971], [7.677, 10.007, 11.668], [0.562, 10.258, 12.396], [1.297, 9.892, 9.209], [7.37, 5.589, 11.827], [4.566, 9.791, 5.236], [4.319, 6.324, 5.896], [2.974, 7.688, 11.101], [3.921, 10.1, 11.178], [6.508, 4.68, 24.331], [9.095, 2.927, 25.429], [3.845, 9.929, 25.422], [2.332, 0.915, 20.579], [9.097, 9.926, 25.427], [7.948, 1.18, 25.855], [5.099, 6.428, 23.846], [2.377, 6.429, 24.042], [1.261, 4.68, 24.333], [2.266, 4.436, 19.088], [6.332, 4.719, 17.317], [0.27, 2.884, 21.592], [9.094, 6.426, 25.429], [5.139, 4.682, 25.806], [6.505, 1.13, 22.222], [9.033, 1.607, 21.398], [-0.112, 8.182, 25.795], [2.211, 3.052, 20.507], [3.163, 4.131, 15.038], [1.261, 8.18, 24.326], [5.061, 7.87, 17.485], [7.947, 4.68, 25.857], [0.339, 10.738, 17.596], [-0.112, 4.675, 25.803], [0.088, 8.061, 18.247], [6.62, 2.66, 19.756], [0.056, 6.33, 21.533], [5.15, 6.154, 18.54], [2.784, 7.798, 19.291], [6.51, 8.175, 24.327], [0.885, 4.667, 22.271], [2.374, 2.932, 24.045], [7.705, 7.567, 18.138], [6.428, 8.348, 22.214], [6.057, 9.43, 15.171], [-0.15, 2.922, 23.847], [7.394, 2.805, 21.684], [7.629, 6.426, 24.035], [6.722, 4.653, 22.204], [5.095, 2.938, 23.846], [6.511, 1.18, 24.327], [2.374, 9.93, 24.034], [4.98, 1.433, 18.959], [5.137, 1.181, 25.794], [1.826, 9.199, 18.309], [7.043, 2.158, 13.162], [7.948, 8.172, 25.855], [9.005, 4.019, 20.722], [7.624, 2.931, 24.041], [2.698, 8.183, 25.852], [8.745, 6.956, 21.164], [3.845, 2.931, 25.432], [6.844, 5.443, 19.627], [1.259, 1.179, 24.328], [3.134, 0.336, 18.636], [2.698, 1.178, 25.853], [3.32, 5.663, 17.383], [-0.153, 9.931, 23.842], [5.139, 8.18, 25.798], [6.435, 9.122, 17.945], [5.45, 10.023, 21.67], [2.697, 4.683, 25.862], [3.846, 6.43, 25.431], [6.903, 6.52, 21.42], [5.097, 9.925, 23.839], [1.334, 7.776, 21.953], [5.417, 7.38, 20.162], [3.537, 9.438, 21.358], [-0.146, 6.425, 23.848], [4.337, 1.279, 20.796], [-0.112, 1.175, 25.801], [7.621, 9.927, 24.045], [1.281, 1.26, 22.22], [6.11, 10.169, 19.622], [1.91, 9.761, 14.711], [5.637, 0.474, 17.14], [0.932, 1.606, 11.669], [8.042, 4.019, 18.824], [0.702, 6.054, 15.193], [5.61, 1.492, 11.808], [4.697, 5.79, 11.537], [6.407, 4.507, 15.288], [5.766, 8.048, 13.704], [1.285, 3.62, 17.219], [2.267, 8.655, 16.344], [2.719, 2.566, 16.318], [6.306, 9.228, 11.96], [3.68, 0.336, 15.338], [9.89, 4.561, 15.578], [0.915, 5.608, 19.846], [9.954, 5.096, 12.282], [9.465, 5.349, 17.376], [8.823, 8.837, 11.678], [9.52, 0.671, 16.164], [9.59, 0.47, 19.546], [1.184, 1.252, 15.01], [3.288, 7.418, 21.171], [0.448, 1.903, 19.712], [5.873, 1.577, 14.727], [2.992, 6.177, 15.494], [0.972, 9.938, 20.012], [-0.16, 9.43, 15.231], [2.802, 5.532, 9.616], [3.911, 2.936, 18.048], [8.284, 9.69, 16.948], [9.283, 7.67, 16.86], [3.85, 8.308, 13.665], [8.103, 5.701, 15.058]]}, "run_times": ["melt and quench of 2 cells with the learned potential PET-MAD, 64 runs (180 atoms): 2,282 to 5,614 s each on 4 vCPUs (AMD EPYC, Intel Xeon).", "r²SCAN relaxation, 125 runs (180 atoms): 620 to 2,383 s each on 16 vCPUs (AMD EPYC, Intel Xeon).", "HSE06 single point, 4 runs (180 atoms): 995 to 1,113 s each on 16 vCPUs (AMD EPYC)."]}